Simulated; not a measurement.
{"formula": "Hg3PaSe2Br6", "space_group": "C2/m", "property": "relaxed structure and formation energy", "method": {"name": "r²SCAN+rVV10", "program": "dft", "known_error": "On compounds of Pa to Cm in our tests, with or without rVV10, it missed over 50 measured formation enthalpies by 0.07 to 0.08 eV per atom and 147 volumes by 2.2% on average. Its competing phases and elements may have used any of our builds. Put on one zero, their energies agreed within 0.13 meV per atom in nine of ten, but about one magnetic run in fifty ended in another state."}, "notes": ["DFT took every step of the relaxation. No distortion of lower symmetry was looked for, except any that an order of spins or orbitals brings, so the crystal may be unstable against one.", "The values with spin–orbit coupling rest on a further run, with no atom moved and the spins started along c. All the others leave it out. With Pa to Cm we haven't tested the coupling's effect on the formation energy against measurement, and it can differ much between functionals and between programs.", "The hull is built from a list of measured and predicted phases of these elements, in the same method. Most of those were relaxed by a learned potential and then loosely by DFT, which in a few left the potential's cell as it was.", "In our tests the cohesive energies of Th to Cm missed by up to 1 eV per atom.", "A label such as Hg1 counts that element's sites, in the structure's order.", "Our list of phases has no other structure of this formula, so none was compared.", "Few compounds of Pa have been made, so a missing competing phase is likelier than usual.", "Protactinium has no stable isotope, so this crystal is radioactive.", "Its gap is called direct or indirect in the zone of the magnetic cell, which is twice as large as the crystal's primitive cell and folds its bands.", "r²SCAN+rVV10 can choose the wrong magnetic order, or give one to a crystal that really has none."], "caution": "Some of these results are doubtful; see the notes after them.", "structure": {"cell": {"a": 17.03, "b": 7.53, "c": 6.859, "beta": 114.5}, "sites": [["Hg", "2a", 0, 0, 0], ["Hg", "4e", 0.25, 0.25, 0], ["Pa", "2d", 0, 0.5, 0.5], ["Se", "4i", 0.1828, 0, 0.1179], ["Br", "4i", 0.4124, 0, 0.0648], ["Br", "8j", 0.107, 0.2466, 0.4702]], "relaxed_in": "r²SCAN+rVV10", "before_relaxation": {"source": "a calculated one from the Alexandria database", "space_group": "C2/m", "cell": {"a": 16.781, "b": 7.844, "c": 7.645, "beta": 111.57}, "sites": [["Hg", "2a", 0, 0, 0], ["Hg", "4e", 0.25, 0.25, 0], ["Pa", "2d", 0, 0.5, 0.5], ["Se", "4i", 0.1753, 0, 0.0923], ["Br", "4i", 0.4227, 0, 0.1144], ["Br", "8j", 0.11, 0.256, 0.4779]]}}, "values": {"formation_energy_eV_per_atom": -0.886, "energy_above_hull_meV_per_atom": 75, "cohesive_energy_eV_per_atom": 2.83, "band_gap_eV": 0.27, "gap_is_direct": false, "least_direct_gap_eV": 0.3, "density_g_per_cm3": 6.1, "volume_Å3_per_atom": 33.35, "magnetic_order": "antiferromagnetic", "kind_of_order_is_decided_in_this_method": false, "net_moment_μB_per_formula_unit": 0.0, "formation_energy_with_spin_orbit_eV_per_atom": -0.889, "band_gap_with_spin_orbit_eV": 0.2, "dimensions_of_bonding": 2, "is_polar": false, "nearest_neighbours_Å": {"Hg–Se": 2.51, "Pa–Br": 2.7}, "neighbours": {"Hg1": "2 Se at 2.87 Å (180° apart)", "Hg2": "2 Se at 2.51 Å (180° apart) and 2 Br at 3.22 Å [HgSe₂Br₂, flat, with angles of 90 and 180°; 2 more Br at 3.43 Å]", "Pa": "6 Br (4 at 2.70 and 2 at 2.73 Å) [PaBr₆ octahedron]", "Se": "3 Hg (2 at 2.51 and 1 at 2.87 Å, the nearest two 97° apart)", "Br1": "1 Pa at 2.73 Å and 2 Hg at 3.22 Å", "Br2": "1 Pa at 2.70 Å"}, "shortest_distances_of_other_pairs_Å": {"Hg–Hg": 3.76}, "lowest_mixture_of_other_formulas": [{"formula": "Hg3Se2Br2", "space_group": "C2/m", "share_of_atoms": 0.583, "formation_energy_eV_per_atom": -0.441, "structure_is_from": "the Materials Project"}, {"formula": "PaBr4", "space_group": "I4_1/a", "share_of_atoms": 0.417, "formation_energy_eV_per_atom": -1.688, "structure_is_by_analogy": true}], "energy_above_that_mixture_meV_per_atom": 75, "lower_form_from_a_second_start": {"space_group": "C2/m", "cell": {"a": 15.781, "b": 7.812, "c": 6.862, "beta": 116.56}, "sites": [["Hg", "2a", 0, 0, 0], ["Hg", "4e", 0.25, 0.25, 0], ["Pa", "2d", 0, 0.5, 0.5], ["Se", "4i", 0.1787, 0, 0.1204], ["Br", "4i", 0.4024, 0, 0.0392], ["Br", "8j", 0.1166, 0.2421, 0.477]]}}, "notes_on_the_results": {"notes": ["A second start reached a lower form with another magnetic state, so the kind of order isn't decided.", "Through its 2 Se, Hg1 shares corners with 4 Hg (Hg–Se–Hg 120°). Through its 2 Se and 2 Br, Hg2 shares edges with 2 Hg, and corners with 2 Hg (Hg–Se–Hg 120°) and 2 Pa. Through its 6 Br, Pa shares corners with 4 Hg.", "The strongest bonds, judged by their lengths, form layers and separate PaBr₆ groups, and the shortest contact between those is Hg–Br at 3.22 Å.", "Started from a learned potential's guess instead, DFT relaxes the crystal into another form, with space group C2/m and 31.53 Å³ per atom, which is 17 meV per atom lower, and which the energy above the hull doesn't count. That form is ferromagnetic, with moments of up to 0.92 μB within atomic spheres.", "Neighbours in that form: Hg1 has 2 Se at 2.56 Å (180° apart). Hg2 has 2 Se at 2.57 Å (180° apart) and 4 Br (2 at 3.02 and 2 at 3.25 Å). Pa has 6 Br (4 at 2.78 and 2 at 2.83 Å) [PaBr₆ octahedron]. Se has 3 Hg (1 at 2.56 and 2 at 2.57 Å). Br1 has 1 Pa at 2.83 Å and 2 Hg at 3.02 Å. Br2 has 1 Pa at 2.78 Å and 1 Hg at 3.25 Å. The shortest Hg–Hg distance is 3.91 Å.", "The other values and the later notes are of the crystal, and not of that form.", "The formation energy is relative to solid Hg, tetragonal Pa, trigonal Se and solid Br₂.", "The PaBr₄ in the mixture lies 4 meV per atom below a measured form, which is in space group I4_1/amd (COD 1527192).", "Spin–orbit coupling changes the gap by at most a third, and on average narrows the direct gaps by under a third of the least one, so the bands are taken not to be inverted by it. Its band edges weren't searched for again with spin–orbit coupling, so its gap with that may be too wide.", "In r²SCAN+rVV10, a gap as narrow as this crystal's is often half the real one, or less."]}, "run_times": {"relaxation_and_ground_state": ["The learned potential PET-MAD, first guess at the structure, which DFT may not use (12 atoms): 13 s on 4 vCPUs (AMD EPYC).", "r²SCAN+rVV10 single point, 4 runs (12 atoms): from 23 s (48 k-points, light settings) to 34 s (24 k-points, spin-polarised) on 4 vCPUs (Intel Xeon), summing to 1.8 min.", "r²SCAN+rVV10 single point, 26 runs (spin-polarised, light settings): from 8 s (12 atoms, 60 k-points) to 39 s (24 atoms, 24 k-points) on 16 vCPUs, summing to 8.9 min.", "r²SCAN+rVV10 relaxation, 12 runs (spin-polarised): from 15 s (12 atoms, 48 k-points, 2 steps) to 3.5 min (24 atoms, 120 k-points, 5 steps) on 16 vCPUs, summing to 14 min.", "r²SCAN+rVV10 single point with band energies, 3 runs (24 atoms, spin-polarised): from 31 s (24 k-points, bands at 11 k-points) to 2.5 min (120 k-points, bands at 78 k-points) on 16 vCPUs (Intel Xeon), summing to 4.4 min.", "r²SCAN+rVV10+SOC single point with band energies (24 atoms, 24 k-points, bands at 11 k-points): 2.1 min on 16 vCPUs (Intel Xeon).", "Together these used 8.0 vCPU-hours."]}}